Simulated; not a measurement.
{"formula": "LaRh", "space_group": "Cmcm", "property": "relaxed structure and formation energy", "method": {"name": "r²SCAN", "program": "dft", "known_error": "On alloys and other crystals with few anions or none in our tests, it missed measured formation enthalpies by 0.05 eV per atom and volumes by 1.5% on average."}, "notes": ["A learned potential took the relaxation's first steps, and DFT finished it. No distortion of lower symmetry was looked for, except any that an order of spins or orbitals brings, so the crystal may be unstable against one.", "The hull is built from a list of measured and predicted phases of these elements, in the same method. Most of those were relaxed by a learned potential and then loosely by DFT, which in a few left the potential's cell as it was.", "In our tests the cohesive energies of 22 transition metals missed by 0.4 eV per atom on average, and a compound carries its elements' errors in proportion.", "The states at the Fermi level are averaged over about 0.1 eV.", "The formation energy is relative to double hcp La and fcc Rh."], "structure": {"cell": {"a": 3.972, "b": 11.518, "c": 4.13}, "sites": [["La", "4c", 0, 0.1383, 0.25], ["Rh", "4c", 0, 0.4118, 0.25]], "relaxed_in": "r²SCAN", "before_relaxation": {"source": "a calculated one from the Materials Project", "space_group": "Cmcm", "cell": {"a": 3.965, "b": 11.485, "c": 4.148}, "sites": [["La", "4c", 0, 0.1386, 0.25], ["Rh", "4c", 0, 0.4116, 0.25]]}}, "values": {"formation_energy_eV_per_atom": -0.768, "energy_above_hull_meV_per_atom": 43, "cohesive_energy_eV_per_atom": 5.45, "band_gap_eV": 0.0, "states_at_fermi_level_per_eV_per_atom": 0.34, "unenhanced_sommerfeld_coefficient_mJ_per_K2_per_mol_of_atoms": 0.81, "density_g_per_cm3": 8.5, "volume_Å3_per_atom": 23.62, "magnetic_order": "none", "dimensions_of_bonding": 3, "is_polar": false, "nearest_neighbours_Å": {"Rh–Rh": 2.9, "La–Rh": 2.92}, "neighbours": {"La": "7 Rh (4 at 2.92, 1 at 3.15 and 2 at 3.28 Å) and 8 La (2 at 3.80, 4 at 3.85 and 2 at 3.97 Å)", "Rh": "2 Rh at 2.90 Å and 7 La (4 at 2.92, 1 at 3.15 and 2 at 3.28 Å)"}, "lowest_mixture_of_other_formulas": [{"formula": "La4Rh3", "space_group": "I-43d", "share_of_atoms": 0.7, "formation_energy_eV_per_atom": -0.736, "structure_is_from": "the Materials Project"}, {"formula": "LaRh2", "space_group": "Fd-3m", "share_of_atoms": 0.3, "formation_energy_eV_per_atom": -0.731, "structure_is_from": "the Materials Project"}], "energy_above_that_mixture_meV_per_atom": -34}, "measured": ["Measured: formation enthalpy -113 kJ/mol (298 K, high temperature calorimetry).", "Measured: formation enthalpy -113 kJ/mol, or -0.584 eV/atom (298 K, high temperature calorimetry)."], "notes_on_the_results": {"notes": ["The crystal lies 43 meV per atom above another structure of this formula, one from Alexandria in space group P6_3/mmc. That structure has a formation energy of −0.812 eV per atom and 24.8 Å³ per atom, and is listed with 4 atoms in its primitive cell. On its own mesh of k-points, that structure's gap is zero in r²SCAN.", "No lower state came from starting with parallel spins."]}, "run_times": {"relaxation_and_ground_state": ["r²SCAN single point, 4 runs (4 atoms): from 3 s (324 k-points, light settings) to 17 s (324 k-points, spin-polarised, light settings) on 4 vCPUs (AMD EPYC), summing to 35 s.", "r²SCAN relaxation (4 atoms, 400 k-points, 8 steps): 84 s on 4 vCPUs (AMD EPYC).", "r²SCAN relaxation (4 atoms, 2,304 k-points, 8 steps): 95 s on 16 vCPUs (AMD EPYC).", "r²SCAN single point with band energies (4 atoms, 480 k-points, bands at 358 k-points): 12 s on 4 vCPUs (AMD EPYC).", "Together these used 34 vCPU-minutes."]}}